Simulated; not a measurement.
{"formula": "Sc2Co", "space_group": "I4/mcm", "property": "relaxed structure and ground state", "method": {"name": "rev-vdW-DF2", "program": "VASP 6.6.1", "in_general": "The crystal is relaxed with density functional theory in VASP, a plane-wave PAW code, using rev-vdW-DF2, a nonlocal van der Waals functional, with spin. DFT starts from a learned potential's guess (PET-MAD or PET-OMat) where that lies near the starting structure, and from the starting structure too where the guess goes far. A few collinear magnetic orders are tried wherever a moment survives, and the relaxation keeps the starting symmetry unless such an order lowers it. All this is at 0 K, for perfectly ordered crystals, without zero-point energy, spin–orbit coupling or a Hubbard U. VASP gives the energies, forces and stresses, and our own optimiser moves the atoms and the cell, with the stress corrected for the finite cutoff."}, "structure": {"cell": {"a": 6.234, "c": 5.601}, "sites": [["Sc", "8h", 0.178, 0.678, 0], ["Co", "4a", 0, 0, 0.25]], "relaxed_in": "rev-vdW-DF2", "starting_structure": "a measured one from the Crystallography Open Database", "before_relaxation": {"space_group": "I4/mcm", "cell": {"a": 6.377, "c": 5.618}, "sites": [["Sc", "8h", 0.1744, 0.6744, 0], ["Co", "4a", 0, 0, 0.25]]}}, "values": {"volume_Å3_per_atom": 18.14, "density_g_per_cm3": 4.54, "formation_energy_eV_per_atom": -0.284, "band_gap_eV": 0.0, "magnetic_order": "none"}, "measured": ["Measured at an unlisted temperature: a = 6.377 Å and c = 5.618 Å (Havinga et al., Journal of the Less-Common Metals 27, 169, 1972; COD 1524513). The relaxed volume is 4.7% smaller. In the measured cell, the relaxed fractional coordinates put every atom within 0.04 Å of its measured place."], "notes_on_the_results": {"notes": ["Relaxed Sc₂Co: space group I4/mcm, 6 atoms in the primitive cell, 18.14 Å³ per atom, 4.54 g/cm³", "Neighbours: Sc has 4 Co at 2.69 Å and 11 Sc at 3.07 to 3.57 Å. Co has 8 Sc at 2.69 Å and 2 Co at 2.80 Å.", "Formation energy: −0.284 eV per atom, from hcp Sc (space group P6_3/mmc) and ferromagnetic hcp Co (space group P6_3/mmc).", "Magnetism: no moments. No lower state came from starting with parallel or opposed spins.", "Band gap (rev-vdW-DF2): none, so it is a metal. The density of states at the Fermi level, averaged over about 0.1 eV, is 1.26 per eV per atom."]}, "run_times": {"this_calculation": ["VASP, rev-vdW-DF2 single point, 16 runs: from 43 s (6 atoms, 45 k-points, spin-polarised, light settings) to 8.8 min (12 atoms, 108 k-points, spin-polarised, light settings) on 16 vCPUs, summing to 44 min.", "The learned potential PET-OMat, finite-difference Hessian to precondition DFT's relaxation (6 atoms): 7 s on 4 vCPUs (AMD EPYC).", "VASP, rev-vdW-DF2 relaxation (6 atoms, 192 k-points, 3 steps): 4.0 min on 16 vCPUs (AMD EPYC).", "VASP, rev-vdW-DF2 single point with band energies (6 atoms, 8×8×8 k-mesh, bands at 106 k-points): 2.1 min on 16 vCPUs (AMD EPYC).", "Together these used 13 vCPU-hours."]}}